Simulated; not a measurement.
{"formula": "ZnGaAsS", "space_group": "R3m", "property": "Bader charges", "method": {"name": "r²SCAN, with Bader's analysis of the density", "program": "our DFT code", "known_error": "In our tests on over 100 crystals, our DFT code's and VASP's mean charges of an element differed by 0.01 e in the median, and by about 0.3 e at most, in perchlorates, where our DFT code's match a calculation with all the electrons."}, "notes": ["A Bader charge is not an oxidation state: in a salt it's usually smaller, and in an alloy it also counts how the atoms share the space.", "Our own script averages the atoms' charges, and gives any maximum of the density on a bond between two like atoms of a non-metal or metalloid to those atoms.", "The remaining notes are on the crystal's structure and ground state.", "The gap in r²SCAN is typically 20 to 30% too narrow, by our tests."], "values": {"mean_charges_e": {"Zn": 0.87, "Ga": 0.89, "As": -0.79, "S": -0.97}, "mean_basin_volumes_Å3": {"Zn": 14.5, "Ga": 15.3, "As": 28.3, "S": 27.0}}, "structure": {"cell": {"a": 3.922, "c": 19.163}, "sites": [["Zn", "3a", 0, 0, 0], ["Ga", "3a", 0, 0, 0.4974], ["As", "3a", 0, 0, 0.8732], ["S", "3a", 0, 0, 0.3748]], "relaxed_in": "r²SCAN", "starting_structure": "a calculated one, made by putting other elements into a structure from the Materials Project or the Crystallography Open Database and relaxing it with the learned potential PET-OMat"}, "ground_state": {"method": "r²SCAN", "program": "our DFT code", "energy_above_hull_meV_per_atom": 40, "magnetic_order": "none"}, "run_times": {"this_property": ["Our DFT code, r²SCAN single point with Bader charges (4 atoms, 500 k-points): 15 s on 4 vCPUs (Intel Xeon)."]}}